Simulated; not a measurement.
{"formula": "Pt2GaSn", "space_group": "P2_1/m", "property": "surface energy and work function", "of": {"face": "(1 0 0)", "termination": "2 Pt, with Sn at 0.22 Å beneath it as cut"}, "method": {"name": "r²SCAN on a slab", "program": "dft", "known_error": "In our r²SCAN tests, work functions were 0.2 eV too low on average and up to 0.7 (37 faces of 16 crystals), and five elements' mean surface energies within 21% of measurement; compounds' are untested."}, "notes": ["The surface stress is rough: in our test on one face of a metal, it went from 0.8 to 1.9 N/m with the mesh and the thickness.", "The cut breaks 11.0 Pt–Ga (2.59 Å), 11.0 Pt–Sn (2.76 Å) and 5.5 Pt–Pt (3.20 Å) bonds per nm², for the two new faces together.", "The slab is bare and stoichiometric. A learned potential (PET-OMat) chose its cut and starting positions, from which r²SCAN relaxed it. A reconstruction may have been missed, and no other thickness was tried.", "The values leave out spin–orbit coupling."], "values": {"surface_energy_J_per_m2": 1.25, "work_function_eV": 4.72, "tensile_surface_stress_averaged_over_directions_N_per_m": -0.1, "outer_atoms_move_out_from_slab_middle_A": {"Pt": -0.17}}, "structure": {"cell": {"a": 4.042, "b": 5.49, "c": 6.61, "beta": 96.42}, "sites": [["Pt", "4f", 0.2052, 0.0014, 0.2214], ["Ga", "2e", 0.6793, 0.25, 0.0928], ["Sn", "2e", 0.2605, 0.25, 0.5855]], "relaxed_in": "r²SCAN", "starting_structure": "a calculated one from the Alexandria database", "slab": {"atoms": 24, "thickness_A": 12.0, "surface_cell": {"a": 5.49, "b": 6.61, "gamma": 90.0}}}, "ground_state": {"method": "r²SCAN", "program": "dft", "energy_above_hull_meV_per_atom": 9, "magnetic_order": "none"}, "notes_on_the_results": {"notes": ["Another cut of this face gives 1.26 J/m²."]}, "run_times": {"this_property": ["The learned potential PET-OMat, first guess at the structure, which DFT may not use (8 atoms): 21 s on 4 vCPUs (AMD EPYC).", "The learned potential PET-OMat, screening and relaxations of candidate slabs, 4 runs (at most 112 atoms): from 29 s (1 face) to 5.6 min (15 faces) on 16 vCPUs (AMD EPYC), summing to 8.0 min.", "r²SCAN relaxation in a fixed cell, 5 runs (cell with vacuum): from 15 s (16 atoms, 63 k-points, 6 steps) to 77 s (24 atoms, 42 k-points, 5 steps) on 16 vCPUs, summing to 3.3 min.", "r²SCAN single point, 8 runs: from 12 s (8 atoms, 1,400 k-points) to 57 s (24 atoms, 98 k-points, cell with vacuum) on 16 vCPUs, summing to 4.2 min.", "Together these used 4.1 vCPU-hours.", "These runs were for 5 cuts of its faces together."]}}